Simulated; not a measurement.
{"formula": "Am3TaO6", "space_group": "P2_1/c", "property": "band gap", "method": {"name": "HSE06, without phonons or spin–orbit coupling", "program": "our DFT code", "known_error": "We have no test on such magnets, and in our tests on four magnetic dioxides of actinides HSE06 missed the measured gap by 0.3 eV on average."}, "notes": ["The least direct gap is taken within one spin.", "With americium this gap may depend on the code: in our one test, of its diiodide, VASP's was 0.4 eV narrower than our DFT code's.", "HSE06's band edges were sought on its k-mesh, at points where the ground state's bands lie at or near their edges, and where its own levels pointed to a narrower gap. So a place that symmetry doesn't fix is usually taken from those bands, and is only rough.", "HSE06 with spin–orbit coupling isn't set up here for magnets.", "Spin–orbit coupling, which is left out, splits a partly filled f shell, and may change this gap markedly.", "Coordinates of k are in the reciprocal axes of the conventional cell.", "The remaining notes are on the crystal's structure and ground state.", "Nearly all the compounds of Am from which the hull is built are copies of like elements' compounds, so a missing competing phase is likelier than usual.", "A partly filled 5f shell has several states in r²SCAN, and a calculation can end in one that is up to 0.1 eV per atom above the lowest, with another gap and another ranking of the magnetic orders. In our tests against measurement, r²SCAN bound trivalent americium too weakly, by about 0.8 eV for each Am atom, and tetravalent by 0.4. So it can make americium divalent where it really isn't.", "The ground state's moments on americium are the spins alone, without the orbital moments that spin–orbit coupling brings. In trivalent americium, the usual kind, the orbital moment cancels the spin, so americium may really have no moment.", "r²SCAN puts the filled 5f levels of americium too high and the empty ones too low, so the real gap may be much wider than r²SCAN's, as it was by 1.5 to 2 eV in our tests of three dioxides.", "r²SCAN can choose the wrong magnetic order, or give one to a crystal that really has none."], "caution": "The crystal's structure or ground state is in some doubt; see the notes after the results.", "structure": {"cell": {"a": 5.822, "b": 6.005, "c": 10.139, "beta": 124.65}, "sites": [["Am", "2a", 0, 0, 0], ["Am", "4e", 0.2682, 0.0555, 0.7479], ["Ta", "2d", 0.5, 0, 0.5], ["O", "4e", 0.1575, 0.043, 0.2762], ["O", "4e", 0.2853, 0.6823, 0.0598], ["O", "4e", 0.3971, 0.2241, 0.0684]], "relaxed_in": "r²SCAN", "starting_structure": "a guess, made by putting other elements into another crystal's structure, with its cell estimated from like compounds, by learned potentials and a fit to DFT's volumes"}, "values": {"band_gap_eV": 0.91, "gap_type": "indirect", "valence_top_at": "near k = (0, 0.22, 0)", "conduction_bottom_at": "zone-boundary point k = (0, 0.5, 0.5)", "least_direct_gap_eV": 0.96, "least_direct_gap_at": "near k = (0.03, 0.27, 0.15)", "band_gap_with_spin_orbit_eV": null}, "ground_state": {"method": "r²SCAN", "program": "our DFT code", "energy_above_hull_meV_per_atom": 0, "band_gap_eV": 0.19, "band_gap_with_spin_orbit_eV": 0.0, "magnetic_order": "ferromagnetic", "kind_of_order_is_decided_in_this_method": false}, "notes_on_the_results": {"notes": ["Both edges belong to the majority spin.", "The remaining notes are on the crystal's structure and ground state.", "The magnetic order is undecided, since the lowest states are too close to rank with confidence.", "The gap depends on the order: in r²SCAN and on the same k-points, another state, with opposed spins and no net moment, has a gap that is 0.09 eV wider."]}, "run_times": {"this_property": ["Our DFT code, HSE06 single point with band energies, 4 runs (20 atoms, 24 k-points, spin-polarised): from 11 min (bands at 8 k-points) to 21 min (bands at 17 k-points) on 16 vCPUs (Intel Xeon), summing to 62 min.", "Our DFT code, PBEsol+U single point, 2 runs (20 atoms, 8 k-points, spin-polarised): 26 s to 2.9 min each on 4 vCPUs (Intel Xeon).", "Our DFT code, PBEsol+U search for the lowest filling of the orbitals (20 atoms, 8 k-points, spin-polarised, light settings): 4.7 min on 4 vCPUs (Intel Xeon).", "Together these used 17 vCPU-hours."]}}